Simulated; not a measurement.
{"formula": "Ce3PuO4Cl4", "space_group": "P4mm", "property": "magnetic ground state among collinear orders", "method": {"name": "r²SCAN+U (U = 1 eV on Ce)", "program": "dft", "known_error": "On oxides and halides of Ce and uranium we have tested it on only two measured magnets, which are too few to give its error."}, "notes": ["The moments are spins alone, and a site's is that within a sphere whose radius is about 0.4 of its atom's shortest bond.", "A label such as Ce1 counts that element's sites, in the structure's order.", "The values with spin–orbit coupling rest on a further run, with no atom moved and the spins started along c. All the others leave it out. A small change in Ce's spin doesn't show that the coupling matters little.", "A partly filled 5f shell has several states in r²SCAN, and a calculation can end in one that is up to 0.1 eV per atom above the lowest, with another gap and another ranking of the magnetic orders.", "The moments on plutonium are the spins alone, without the orbital moment, which opposes the spin and is usually as large or larger. The real moments on plutonium, and their order, may be quite different, or they may vanish. With five 5f electrons plutonium's real moment is about 1 μB at most, and with six it is zero, so a larger spin here doesn't mean a larger real moment.", "r²SCAN puts the filled 5f levels of plutonium too high and the empty ones too low, so the real gap may be much wider than r²SCAN's, as it was by 1.5 to 2 eV in our tests of three dioxides."], "caution": "Some of these results are doubtful; see the notes after them.", "structure": {"cell": {"a": 4.061, "c": 13.776}, "sites": [["Ce", "1a", 0, 0, 0], ["Ce", "1a", 0, 0, 0.4969], ["Ce", "1b", 0.5, 0.5, 0.672], ["Pu", "1b", 0.5, 0.5, 0.1737], ["O", "2c", 0.5, 0, 0.0873], ["O", "2c", 0.5, 0, 0.5843], ["Cl", "1a", 0, 0, 0.2685], ["Cl", "1a", 0, 0, 0.7693], ["Cl", "1b", 0.5, 0.5, 0.3987], ["Cl", "1b", 0.5, 0.5, 0.9023]], "relaxed_in": "r²SCAN+U (U = 1 eV on Ce)", "starting_structure": "a calculated one, made by putting other elements into a structure from the Materials Project or the Crystallography Open Database and relaxing it with the learned potential PET-OMat"}, "values": {"magnetic_order": "ferromagnetic", "kind_of_order_is_decided_in_this_method": false, "net_moment_μB_per_formula_unit": 8.0, "magnetisation_T": 0.41, "site_moments_μB": {"Ce1": 0.95, "Ce2": 0.94, "Ce3": 0.94, "Pu": 4.39}, "with_spin_orbit": {"sizes_of_spin_moments_μB": {"Ce": 0.93, "Pu": 4.23}, "net_spin_moment_μB_per_formula_unit": 7.82}, "without_it_on_the_same_k_points": {"sizes_of_spin_moments_μB": {"Ce": 0.94, "Pu": 4.39}, "net_spin_moment_μB_per_formula_unit": 8.0}, "list_of_orders_from_another_structure_or_filling": [{"order": "spins opposed in half of the Pu–Pu pairs at 4.06 Å, all at 5.74 Å, half of the Ce2–Ce3 pairs at 3.75 Å and all of the Ce1–Ce2 pairs at 6.94 Å", "energy_meV_per_magnetic_atom": -11.6}, {"order": "spins opposed in half of the Pu–Pu pairs at 4.06 Å, all at 5.74 Å, half of the Ce2–Ce3 pairs at 3.75 Å and none of the Ce1–Ce2 pairs at 6.94 Å", "energy_meV_per_magnetic_atom": -11.5}, {"order": "spins opposed in none of the Pu–Pu pairs at 4.06 Å, none at 5.74 Å and all of the Ce2–Ce3 pairs at 3.75 Å", "energy_meV_per_magnetic_atom": -5.0}, {"order": "spins opposed in all of the Pu–Pu pairs at 4.06 Å, none at 5.74 Å and half of the Ce2–Ce3 pairs at 3.75 Å", "energy_meV_per_magnetic_atom": -4.8}, {"order": "parallel spins", "energy_meV_per_magnetic_atom": 0}, {"order": "Ce opposed to Pu", "energy_meV_per_magnetic_atom": 3.1}]}, "ground_state": {"method": "r²SCAN+U", "program": "dft", "energy_above_hull_meV_per_atom": 1}, "notes_on_the_results": {"notes": ["By their coarse meshes of k-points, the list's energies can be several meV off.", "The runs in the list of orders had another structure, spin state or filling of the orbitals than the ground state, so their energies don't measure the coupling of its spins.", "The magnetic order is undecided, since the lowest states are too close to rank with confidence. One of them has a net moment of 6.0 μB per formula unit, and the values are for another.", "This is the lowest state found from 32 collinear starts. The list's distances and energies, per Ce or Pu atom, are from rougher runs with fewer k-points, on the structure to which parallel spins first relaxed. With the two compared states relaxed and with the full k-points, the best other state (spins opposed in none of the Pu–Pu pairs at 4.06 Å, none at 5.74 Å and all of Ce2–Ce3 at 3.75 Å) lies 0.6 meV per Ce or Pu atom higher. The list leaves out further states, from −5.7 up. In the list, the state at 0 is a metal.", "Parallel spins gain 87 meV per Ce or Pu atom by a distortion that changes the crystal's symmetry, to which an opposed order led, and the comparison allows for that. Much of that gain may come from another filling of the f orbitals, and not from the atoms' moves.", "A distortion to a lower symmetry strains the crystal by up to 0.3% and shifts atoms by up to 0.03 Å, which is averaged out in the structure that is given. Before that averaging, Pu has 4 O (1 at 2.33, 2 at 2.36 and 1 at 2.38 Å).", "The electrons with a U may settle in several states, and this is the lowest that a search found in this cell. The orbitals with a U have less symmetry than the starting structure, and the atoms were free to follow. The moment on Ce is the spin alone, without the orbital moment, which opposes the spin and is usually larger."]}}